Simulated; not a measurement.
{"formula": "C6H8CdN10O2", "space_group": "Fdd2", "property": "orbital make-up of the electronic states", "method": {"name": "r²SCAN+rVV10, with Löwdin's projections of the states", "program": "our DFT code", "known_error": "In our tests on 61 crystals, our DFT code and VASP agreed within 0.05 eV on a centre and 1 point on a share nine times in ten, but another choice of orbitals often changes a share by 10 to 60% of itself, and typically moves a centre by 0.1 eV, or by 0.3 for an early metal's d and 0.7 for a metal's p."}, "notes": ["Our DFT code projects the states on free atoms' orbitals, made orthogonal by Löwdin's method, and our own script averages over energy, so counts and shares are approximate.", "A shell's centre is the mean energy of the middle 80% of its filled states, over all its element's atoms, and its marks are the means around their 10% and 90% points. Its count includes its share of the bonds, so a formally empty shell has one too.", "What a shell has below the lowest energy that is counted, as in the 2s bands of N, O and F, is left out, so its count can be short.", "In our tests against measurement (in arXiv:1505.05245 and arXiv:2007.11150), r²SCAN put the d states of Zn and Cd 1.6 to 3.2 eV too high.", "Energies are from the valence-band top, and states are counted down to −12 eV, or −17 for Cd 4d. A shell may have gaps between its marks, so its centre is a mean and needn't be a level. Weight in a distant band can pull a mark far out, and the centre too.", "The shares of the highest filled and the lowest empty state are means over any states that are degenerate with them. Those within 0.3 eV can differ, since a flatter band nearby can outweigh that state.", "The rest of the states lies in shells that aren't named, such as most elements' outer s, or in no orbital, as between the atoms. Most metals' empty p shells aren't projected on, so their neighbours' counts and shares take in part of that weight.", "The remaining notes are on the crystal's structure and ground state.", "The gap in r²SCAN+rVV10 is typically 20 to 30% too narrow, by our tests."], "structure": {"cell": {"a": 16.035, "b": 19.308, "c": 7.395}, "sites": [["Cd", "8a", 0, 0, 0.0002], ["C", "16b", 0.0366, 0.1427, 0.7757], ["C", "16b", 0.1039, 0.3611, 0.4036], ["C", "16b", 0.1019, 0.1931, 0.7161], ["O", "16b", 0.0487, 0.0796, 0.7772], ["N", "16b", 0.0226, 0.1285, 0.2523], ["N", "16b", 0.0359, 0.3275, 0.3334], ["N", "16b", 0.0642, 0.1854, 0.2701], ["N", "16b", 0.0724, 0.0799, 0.1791], ["N", "16b", 0.1074, 0.4267, 0.4586], ["H", "16b", 0.0418, 0.2743, 0.318], ["H", "16b", 0.0749, 0.2402, 0.6603], ["H", "16b", 0.1111, 0.4583, 0.0842], ["H", "16b", 0.1435, 0.1682, 0.62]], "relaxed_in": "r²SCAN+rVV10", "starting_structure": "a measured one from the Crystallography Open Database"}, "values": {"filled_shells": {"Cd 4d": {"electrons_per_atom": 10.0, "centre_eV": -6.16, "lower_mark_eV": -7.1, "upper_mark_eV": -4.2}, "C 2p": {"electrons_per_atom": 2.4, "centre_eV": -4.87, "lower_mark_eV": -9.4, "upper_mark_eV": -1.8}, "O 2p": {"electrons_per_atom": 4.7, "centre_eV": -2.93, "lower_mark_eV": -6.9, "upper_mark_eV": -0.3}, "N 2p": {"electrons_per_atom": 3.5, "centre_eV": -4.24, "lower_mark_eV": -10.0, "upper_mark_eV": -0.6}, "H 1s": {"electrons_per_atom": 0.6, "centre_eV": -5.02, "lower_mark_eV": -9.5, "upper_mark_eV": -2.9}}, "shares_within_0.3_eV_of_the_valence_band_top_percent": {"N 2p": 67, "O 2p": 19, "C 2p": 10, "Cd 4d": 1, "H 1s": 1, "the rest": 2}, "shares_within_0.3_eV_of_the_conduction_band_bottom_percent": {"C 2p": 45, "N 2p": 29, "O 2p": 15, "H 1s": 5, "the rest": 6}, "shares_of_the_highest_filled_state_percent": {"N 2p": 69, "O 2p": 18, "C 2p": 10, "Cd 4d": 1, "the rest": 2}, "shares_of_the_lowest_empty_state_percent": {"C 2p": 49, "N 2p": 21, "O 2p": 16, "H 1s": 7, "the rest": 7}}, "ground_state": {"method": "r²SCAN+rVV10", "program": "our DFT code", "energy_above_hull_meV_per_atom": 204, "magnetic_order": "none"}, "notes_on_the_results": {"notes": ["The remaining notes are on the crystal's structure and ground state.", "Its volume ends 8% smaller and its cell's c ends 10% shorter than in the measured structure from which it began."]}, "run_times": {"this_property": ["Our DFT code, r²SCAN+rVV10 single point with density of states (54 atoms, 4×4×4 k-mesh, 9×9×9 k-mesh for the density of states): 3.5 min on 16 vCPUs (AMD EPYC)."]}}